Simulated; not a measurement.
{"step": "cyclo[CCHCH(O)CHCH]* → CHCH(O)CHCHC*", "face": "W(110)", "about": "Part of a network of reactions for the thermal atomic layer deposition of W on itself. The slab was cut from the crystal at rev-vdW-DF2's lattice (a = 3.172 Å), and is 6.7 Å thick, with its lowest 50% of atoms held. In rev-vdW-DF2's tests of this slab with Cl, CO and an adatom, a finer k-mesh than the energies' moved an energy of adsorption by up to 0.04 eV (2.1%), a wider cell (where the site was the same) by 0.010 eV (0.5%), and more held layers by 0.02 eV (0.8%), where the percentages are of those energies' mean size.", "method": "Plane-wave PAW DFT in our DFT code. rev-vdW-DF2 made the structures and vibrations, from starts that learned potentials proposed, and r²SCAN+rVV10, optB88-vdW and RPBE are single points on those structures. optB88-vdW is close kin to rev-vdW-DF2, so their agreement shows little, and RPBE has no dispersion, so it binds large fragments too weakly. A star marks what is adsorbed. Each fragment is alone in its cell on a clean face, where a film that grows is crowded and rough. Energies are electronic, with no zero-point energy unless they say so. The slab is W64, with its lowest 32 atoms held, in a cell of 1.14 nm² by 22.5 Å, with a dipole correction. Its k-mesh is 3×3 for structures and 3×3 for energies, which are extrapolated from a Gaussian smearing of 0.2 eV. Each energy had a search for lower electronic states. rev-vdW-DF2's also tested for a magnet, and the other methods have spin only where it found one. Wavenumbers are with the slab held still, so by the reduced mass the stretch of a bond to one of its atoms is too low, by up to about half where that atom is much the lighter. Reactants and products are each at their lowest found, and apart, from runs that aren't among those timed here. Atoms count as bonded within 1.22 times the sum of their covalent radii plus 0.1 Å, and hollows of different stacking aren't told apart.", "search": "The learned potential PET-MAD began 18 scans and 40 guesses with the bonds half made, and refined the lowest, which it also tried at 24 other places. Another learned potential climbed from 32 copies of the lowest tops. DFT tried 1 of the lowest paths, and a lower one may exist. Moves between sites and conformers are taken to be faster than the step. One calculator jumped between all these structures, which is the likely cause of any warning on its trajectory's energy.", "known_errors": ["Against 15 barriers of small molecules on Ru, Rh, Ir and NiAl, derived from measurements (three are those of functionals that match molecular beams, one of them RPBE), the mean absolute error was 0.41 eV (46% of the mean size) in rev-vdW-DF2, 0.50 (55%) in r²SCAN+rVV10, 0.35 (39%) in optB88-vdW and 0.16 (18%) in RPBE. On average rev-vdW-DF2 put the 7 from the gas 0.56 eV (77%) too low, the 5 splittings on the surface 0.29 eV (31%) too low and the 3 recombinations 0.28 eV (22%) too high. In rev-vdW-DF2, 29 differences between them of over 0.2 eV (0.87 on average) were 58% off, and 86% had the right sign. So rev-vdW-DF2 missed our pass mark (0.2 eV and 25%, with differences under 50% off and 85% right in sign). RPBE met it. Trends between faces are barely tested. No measured case had a halogen, a precursor or a large ligand, or was on Mo or a silicide.", "A random 162 steps were searched again on PET-MAD alone, about three times as hard and from another seed. In rev-vdW-DF2 its top was over 0.1 eV lower (about 14% of a typical barrier) in 24, and that much higher in 11. Only 10 of the lower ones were converged saddles that lead to the products, and those were at most 0.5 eV lower.", "As a test of the program alone, VASP made r²SCAN+rVV10 single points on the same structures for 1099 steps of smaller fragments without spin. Its barriers differed from our DFT code's by a mean 0.004 eV (0.6% of their mean size), and by at most 0.03."], "outcome": "The top is a saddle that was converged on DFT's forces, with a negative curvature along its mode. DFT relaxations from its two sides gave the structures before and after it. Those could stop at 0.05 eV/Å, so either may be a shelf and no true minimum.", "top_above_the_reactants_eV": {"rev-vdW-DF2": 0.44, "r²SCAN+rVV10": 0.41, "optB88-vdW": 0.42, "RPBE": 0.44, "range": "0.03 eV, 7% of their mean size (0.03 eV without RPBE)"}, "reaction_energy_eV": {"rev-vdW-DF2": -0.57, "r²SCAN+rVV10": -0.73, "optB88-vdW": -0.53, "RPBE": -0.5, "range": "0.23 eV, 39% of their mean size (0.20 eV without RPBE)", "signs": "agree"}, "rates": {"about": "By transition-state theory, at kT/h over the highest in free energy of the top and the two sides, with no tunnelling, diffusion or count of equivalent paths. Where two fragments meet, a constant is per site, and is to be multiplied by both coverages. The adsorbate's atoms vibrate harmonically on a rigid slab, with imaginary modes and those under 50 cm⁻¹ raised to that, which understates the entropy of what is loosely bound.", "°C": [200, 300, 400], "forward": {"rev-vdW-DF2_zero_point_change_to_the_top_eV": -0.04, "rev-vdW-DF2_prefactor_over_the_top_at_300_°C_per_s": "5.9e+12", "log10_rate_constant_per_s": {"rev-vdW-DF2": [8.5, 9.2, 9.8], "r²SCAN+rVV10": [8.7, 9.5, 10.0], "optB88-vdW": [8.6, 9.4, 9.9], "RPBE": [8.4, 9.2, 9.8], "range": [0.3, 0.3, 0.2], "range_without_RPBE": [0.2, 0.3, 0.2]}}, "backward": {"rev-vdW-DF2_zero_point_change_to_the_top_eV": 0.02, "rev-vdW-DF2_prefactor_over_the_top_at_300_°C_per_s": "6.7e+12", "log10_rate_constant_per_s": {"rev-vdW-DF2": [1.8, 3.8, 5.1], "r²SCAN+rVV10": [0.4, 2.6, 4.1], "optB88-vdW": [2.5, 4.3, 5.6], "RPBE": [2.6, 4.4, 5.6], "range": [2.2, 1.8, 1.5], "range_without_RPBE": [2.1, 1.7, 1.5]}}}, "in_rev-vdW-DF2": {"apart": {"cyclo[CCHCH(O)CHCH]*": "O to 2 W; C to 1 W (×3); C to 3 W", "CHCH(O)CHCHC*": "C to 3 W (×2); C to 1 W (×2); C to 2 W; O to 2 W"}, "along_the_path": {"before": {"eV_against_the_top_on_the_structures_mesh": -0.43, "parting_C4–C6_Å": 1.51, "bonded": "O to 2 W; C to 1 W (×3); C to 3 W"}, "top": {"eV_against_the_top_on_the_structures_mesh": 0.0, "parting_C4–C6_Å": 2.18, "bonded": "O to 2 W; C to 1 W (×2); C to 3 W; C to 2 W"}, "after": {"eV_against_the_top_on_the_structures_mesh": -0.56, "parting_C4–C6_Å": 3.07, "bonded": "O to 2 W; C to 2 W (×2); C to 3 W; C to 1 W"}}, "at_the_top": {"bonds_to_the_slab_Å": {"O1–W(s)": [2.11, 2.13], "C4–W(s)": [2.03], "C6–W(s)": [2.06, 2.26, 2.27], "C7–W(s)": [2.21], "C9–W(s)": [2.39, 2.68]}, "own_bonds_Å": {"O1–C2": 1.47, "C2–C4": 1.5, "C6–C7": 1.44, "C2–C9": 1.54, "C7–C9": 1.46}, "bader_charge_e": -2.09, "bader_charges_e": {"O1": -1.08, "C2": 0.42, "C4": -0.39, "C6": -0.78, "C7": -0.17, "C9": -0.26}, "work_function_eV": {"clean": 5.02, "with_it": 4.42}, "d_band_centre_of_the_bonded_atoms_when_clean_eV": 0.0, "largest_move_of_a_slab_atom_Å": 0.13, "wavenumbers_cm-1": "191i 174 203 234 332 401 443 465 500 524 559 621 703 731 750 816 874 927 990 1043 1098 1137 1192 1253 1275 1289 2917 3026 3033 3057", "structure_Å": "O1 0.00 0.00 1.69; C2 1.23 0.15 2.49; H3 0.89 0.18 3.54; C4 1.98 1.36 2.04; H5 2.35 2.02 2.84; C6 3.85 0.43 1.44; C7 3.55 -0.74 2.22; H8 4.29 -1.24 2.86; C9 2.13 -1.08 2.24; H10 1.85 -1.98 2.80; W(s) 0.52 -1.30 0.10; W(s) -0.46 1.32 0.08; W(s) 2.37 1.45 0.06; W(s) 5.09 1.34 0.05; W(s) 3.20 -1.29 0.11"}}, "run_times": ["a search for a fragment's poses with the learned potential PET-MAD (74 atoms): 382 s on 16 vCPUs (AMD EPYC).", "a search for a step's saddles with the learned potential PET-MAD (74 atoms): 533 s on 16 vCPUs (Intel Xeon).", "rev-vdW-DF2 search for a saddle and its ends in our DFT code, with the learned potential PET-MAD choosing the steps (74 atoms): 538 s on 16 vCPUs (AMD EPYC).", "rev-vdW-DF2 relaxation of a slab in our DFT code (64 atoms): 78 s on 16 vCPUs (Intel Xeon).", "rev-vdW-DF2 single point on a slab in our DFT code, with a search for lower electronic states, 3 runs (64 to 74 atoms): 35 to 544 s each on 16 vCPUs (AMD EPYC, Intel Xeon).", "r²SCAN+rVV10 single point on a slab in our DFT code, with a search for lower electronic states, 2 runs (64 to 74 atoms): 196 to 218 s each on 16 vCPUs (Intel Xeon).", "optB88-vdW single point on a slab in our DFT code, with a search for lower electronic states, 2 runs (64 to 74 atoms): 63 to 75 s each on 16 vCPUs (AMD EPYC, Intel Xeon).", "RPBE single point on a slab in our DFT code, with a search for lower electronic states, 2 runs (64 to 74 atoms): 36 to 43 s each on 16 vCPUs (AMD EPYC).", "searches for saddles and their ends with a learned potential, and not DFT (74 atoms): 18 s on one shared H100.", "rev-vdW-DF2 force constants of an adsorbate by finite differences in our DFT code, 2 runs (74 atoms): 921 to 1,072 s each on 16 vCPUs (Intel Xeon)."]}